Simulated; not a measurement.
{"series": "Au through openings in monolayer 1H-MoS₂", "what_changes": "the opening", "about": "These values are gathered from the members' own records, and the series may have further members that aren't given here. A pair of members is compared in the methods that have both. The methods disagree on it if two put it in opposite orders, each by more than any stated margin, and it's otherwise too close to tell if one is within that margin. Signs are counted likewise. A percentage is null where the mean size is within the margin. Agreement between methods doesn't show that they're right.", "quantities": [{"quantity": "the barrier for one neutral atom to pass through, from where it lands on the upper face (0 where it falls into the opening; a low one can hide a deep trap, as it leaves out the energy to get away), in eV", "methods_and_checks": ["Plane-wave PAW DFT in our DFT code, on a neutral, free-standing sheet. r²SCAN+rVV10 (in TaS₂ and NbS₂, rev-vdW-DF2) relaxed the minima and paths, which the learned potential PET-MAD-S 1.6 proposed, and the other functionals are single points at its structures. The barriers are unchecked, as we found no measured one for a metal's passage through a known opening. Against related measurements, mostly on supported sheets or bulk crystals, r²SCAN+rVV10 missed two of our marks. Taking a top under the free atom's energy plus 0.3 eV as passable, it gave 4 of 5 reported outcomes (3 of them inferred with DFT's help), but not the only one that was blocked, Au at bilayer silica. For K on graphene it gave a binding 46% (0.46 eV) stronger, and a height just over 7% lower, than those on graphite, against marks of 25% and 7%. It met our marks on 6 bond lengths in graphene's holes (1.2% off on average; 4 are EXAFS fits of N-doped carbon powders) and on adatoms' sites and magnetism (5 of 6 right, but not Co's site). The search can miss a lower path or minimum. A second one, with other random starts and twice the effort, moved 5 of 58 random cases' barriers by over 0.1 eV: one down by 0.4 eV (53%), and four up by 8 to 14%. Another learned potential led DFT to a barrier over 0.1 eV lower in 2 of 27 (by 4 to 5%), and to such a deeper minimum in 1 of 28 (by 7% of its binding). Cells about twice as large moved 10 barriers by 0.05 eV on average (1.5% of their mean, but 45% of the smallest), and their binding energies by up to 7%, though the cases that depend most on the k-mesh weren't among them. In 4 cases VASP, on the same structures, differed by up to 0.02 eV in the barrier (at most 8%) and up to 0.13 eV in the binding energy (29% of that one)."], "members": [{"member": "Nb in place of one Mo", "r²SCAN+rVV10": 6.16, "HSE06+rVV10": 5.92, "rev-vdW-DF2": 6.13, "RPBE": 6.78}, {"member": "O in place of both S atoms of one column", "r²SCAN+rVV10": 5.47, "HSE06+rVV10": 4.95, "rev-vdW-DF2": 5.57, "RPBE": 6.23}, {"member": "O in place of one S of the upper face", "r²SCAN+rVV10": 5.74, "HSE06+rVV10": 5.25, "rev-vdW-DF2": 5.83, "RPBE": 6.45}, {"member": "Re in place of one Mo", "r²SCAN+rVV10": 5.34, "HSE06+rVV10": 4.72, "rev-vdW-DF2": 5.57, "RPBE": 6.2}, {"member": "a 21.8° tilt boundary of pentagons and heptagons, with Mo–Mo bonds", "r²SCAN+rVV10": 2.06, "HSE06+rVV10": 1.88, "rev-vdW-DF2": 2.13, "RPBE": 2.49}, {"member": "a 21.8° tilt boundary of pentagons and heptagons, with S–S bonds", "note": "A trap lies on the path, out of which the atom has to climb about 1.1 eV in r²SCAN+rVV10, more than the barrier from above.", "r²SCAN+rVV10": 0.59, "HSE06+rVV10": 0.62, "rev-vdW-DF2": 0.63, "RPBE": 0.94}, {"member": "no defect", "r²SCAN+rVV10": 6.14, "HSE06+rVV10": 5.64, "rev-vdW-DF2": 6.19, "RPBE": 6.89}, {"member": "one Mo vacancy", "note": "In r²SCAN+rVV10 the opening holds the atom 3.2 eV more tightly than the perfect sheet does, so getting away costs more than passing.", "r²SCAN+rVV10": 0.07, "HSE06+rVV10": 0.09, "rev-vdW-DF2": 0.07, "RPBE": 0.1}, {"member": "one S vacancy in the upper face", "r²SCAN+rVV10": 5.99, "HSE06+rVV10": 5.73, "rev-vdW-DF2": 5.91, "RPBE": 6.13}, {"member": "two S vacancies, one in each face and as close as they can be", "r²SCAN+rVV10": 3.35, "HSE06+rVV10": 3.09, "rev-vdW-DF2": 3.37, "RPBE": 3.73}, {"member": "two neighbouring S vacancies in the upper face", "r²SCAN+rVV10": 5.07, "HSE06+rVV10": 5.16, "rev-vdW-DF2": 5.01, "RPBE": 5.01}, {"member": "a vacancy of one Mo and three of its S neighbours (cut from the upper face)", "note": "A trap lies on the path, out of which the atom has to climb about 0.7 eV in r²SCAN+rVV10, more than the barrier from above. On the way from below the atom meets a trap, out of which it has to climb about 0.6 eV in r²SCAN+rVV10, more than the barrier from that side. In r²SCAN+rVV10 the opening holds the atom 2.5 eV more tightly than the perfect sheet does, so getting away costs more than passing.", "r²SCAN+rVV10": 0.28, "HSE06+rVV10": 0.17, "rev-vdW-DF2": 0.34, "RPBE": 0.36}, {"member": "two neighbouring empty S columns", "note": "In r²SCAN+rVV10 the opening holds the atom 2.5 eV more tightly than the perfect sheet does, so getting away costs more than passing.", "r²SCAN+rVV10": 2.31, "HSE06+rVV10": 2.06, "rev-vdW-DF2": 2.35, "RPBE": 2.76}, {"member": "three empty S columns about one ring", "note": "In r²SCAN+rVV10 the opening holds the atom 3.2 eV more tightly than the perfect sheet does, so getting away costs more than passing.", "r²SCAN+rVV10": 1.5, "HSE06+rVV10": 1.15, "rev-vdW-DF2": 1.63, "RPBE": 1.94}, {"member": "a vacancy of one Mo and all its six S neighbours", "note": "From above the atom relaxes as far as it does from below, so no barrier was found on the way in. What holds it back is the depth of its minimum. In r²SCAN+rVV10 the opening holds the atom 4.9 eV more tightly than the perfect sheet does, so getting away costs more than passing. ", "r²SCAN+rVV10": 0.0}], "agreement": {"margin": 0.1, "all methods": {"on_each_member's_sign": {"agree": 13, "disagree": 0, "too_close_to_tell": 1}, "on_each_pair's_order": {"agree": 81, "disagree": 4, "too_close_to_tell": 6}}, "HSE06+rVV10 against r²SCAN+rVV10": {"on_each_member's_sign": {"agree": 13, "disagree": 0, "too_close_to_tell": 1}, "on_each_pair's_order": {"agree": 85, "disagree": 2, "too_close_to_tell": 4}, "mean_difference": -0.26, "mean_absolute_difference_as_percent_of_the_mean_size": 7.8, "mean_absolute_difference_in_changes_between_members_as_percent_of_their_mean_size": 9.4}, "rev-vdW-DF2 against r²SCAN+rVV10": {"on_each_member's_sign": {"agree": 13, "disagree": 0, "too_close_to_tell": 1}, "on_each_pair's_order": {"agree": 88, "disagree": 0, "too_close_to_tell": 3}, "mean_difference": 0.0471, "mean_absolute_difference_as_percent_of_the_mean_size": 2.0, "mean_absolute_difference_in_changes_between_members_as_percent_of_their_mean_size": 3.3}, "RPBE against r²SCAN+rVV10": {"on_each_member's_sign": {"agree": 13, "disagree": 0, "too_close_to_tell": 1}, "on_each_pair's_order": {"agree": 86, "disagree": 1, "too_close_to_tell": 4}, "mean_difference": 0.424, "mean_absolute_difference_as_percent_of_the_mean_size": 12.1, "mean_absolute_difference_in_changes_between_members_as_percent_of_their_mean_size": 12.6}}}, {"quantity": "the atom's binding energy in the deepest minimum that was found at the opening with the sheet's atoms in their places, from the free atom (positive where it binds), in eV", "methods_and_checks": ["Plane-wave PAW DFT in our DFT code, on a neutral, free-standing sheet. r²SCAN+rVV10 (in TaS₂ and NbS₂, rev-vdW-DF2) relaxed the minima and paths, which the learned potential PET-MAD-S 1.6 proposed, and the other functionals are single points at its structures. The barriers are unchecked, as we found no measured one for a metal's passage through a known opening. Against related measurements, mostly on supported sheets or bulk crystals, r²SCAN+rVV10 missed two of our marks. Taking a top under the free atom's energy plus 0.3 eV as passable, it gave 4 of 5 reported outcomes (3 of them inferred with DFT's help), but not the only one that was blocked, Au at bilayer silica. For K on graphene it gave a binding 46% (0.46 eV) stronger, and a height just over 7% lower, than those on graphite, against marks of 25% and 7%. It met our marks on 6 bond lengths in graphene's holes (1.2% off on average; 4 are EXAFS fits of N-doped carbon powders) and on adatoms' sites and magnetism (5 of 6 right, but not Co's site). The search can miss a lower path or minimum. A second one, with other random starts and twice the effort, moved 5 of 58 random cases' barriers by over 0.1 eV: one down by 0.4 eV (53%), and four up by 8 to 14%. Another learned potential led DFT to a barrier over 0.1 eV lower in 2 of 27 (by 4 to 5%), and to such a deeper minimum in 1 of 28 (by 7% of its binding). Cells about twice as large moved 10 barriers by 0.05 eV on average (1.5% of their mean, but 45% of the smallest), and their binding energies by up to 7%, though the cases that depend most on the k-mesh weren't among them. In 4 cases VASP, on the same structures, differed by up to 0.02 eV in the barrier (at most 8%) and up to 0.13 eV in the binding energy (29% of that one)."], "members": [{"member": "Nb in place of one Mo", "r²SCAN+rVV10": 1.88, "HSE06+rVV10": 1.87, "rev-vdW-DF2": 1.72, "RPBE": 1.11}, {"member": "O in place of both S atoms of one column", "note": "In r²SCAN+rVV10 a minimum away from the opening lies 0.08 eV deeper.", "r²SCAN+rVV10": 0.94, "HSE06+rVV10": 0.74, "rev-vdW-DF2": 0.82, "RPBE": 0.18}, {"member": "O in place of one S of the upper face", "r²SCAN+rVV10": 1.04, "HSE06+rVV10": 0.8, "rev-vdW-DF2": 0.9, "RPBE": 0.32}, {"member": "Re in place of one Mo", "r²SCAN+rVV10": 1.44, "HSE06+rVV10": 1.1, "rev-vdW-DF2": 1.51, "RPBE": 0.88}, {"member": "a 21.8° tilt boundary of pentagons and heptagons, with Mo–Mo bonds", "r²SCAN+rVV10": 2.56, "HSE06+rVV10": 2.56, "rev-vdW-DF2": 2.26, "RPBE": 1.34}, {"member": "a 21.8° tilt boundary of pentagons and heptagons, with S–S bonds", "r²SCAN+rVV10": 1.91, "HSE06+rVV10": 1.88, "rev-vdW-DF2": 1.6, "RPBE": 0.37}, {"member": "no defect", "r²SCAN+rVV10": 1.04, "HSE06+rVV10": 0.8, "rev-vdW-DF2": 0.9, "RPBE": 0.33}, {"member": "one Mo vacancy", "r²SCAN+rVV10": 4.27, "HSE06+rVV10": 4.62, "rev-vdW-DF2": 3.58, "RPBE": 2.41}, {"member": "one S vacancy in the upper face", "r²SCAN+rVV10": 3.23, "HSE06+rVV10": 3.24, "rev-vdW-DF2": 2.87, "RPBE": 1.85}, {"member": "two S vacancies, one in each face and as close as they can be", "r²SCAN+rVV10": 3.13, "HSE06+rVV10": 3.17, "rev-vdW-DF2": 2.74, "RPBE": 1.78}, {"member": "two neighbouring S vacancies in the upper face", "r²SCAN+rVV10": 3.35, "HSE06+rVV10": 3.34, "rev-vdW-DF2": 3.02, "RPBE": 2.02}, {"member": "a vacancy of one Mo and three of its S neighbours (cut from the upper face)", "r²SCAN+rVV10": 3.54, "HSE06+rVV10": 3.46, "rev-vdW-DF2": 3.19, "RPBE": 2.25}, {"member": "two neighbouring empty S columns", "r²SCAN+rVV10": 3.56, "HSE06+rVV10": 3.63, "rev-vdW-DF2": 3.17, "RPBE": 2.22}, {"member": "three empty S columns about one ring", "r²SCAN+rVV10": 4.2, "HSE06+rVV10": 3.97, "rev-vdW-DF2": 4.03, "RPBE": 3.06}, {"member": "a vacancy of one Mo and all its six S neighbours", "r²SCAN+rVV10": 5.97, "HSE06+rVV10": 5.62, "rev-vdW-DF2": 5.83, "RPBE": 4.85}], "agreement": {"margin": 0.1, "all methods": {"on_each_member's_sign": {"agree": 15, "disagree": 0}, "on_each_pair's_order": {"agree": 94, "disagree": 2, "too_close_to_tell": 9}}, "HSE06+rVV10 against r²SCAN+rVV10": {"on_each_member's_sign": {"agree": 15, "disagree": 0}, "on_each_pair's_order": {"agree": 97, "disagree": 0, "too_close_to_tell": 8}, "mean_difference": -0.084, "mean_absolute_difference_as_percent_of_the_mean_size": 5.2, "mean_absolute_difference_in_changes_between_members_as_percent_of_their_mean_size": 12.5}, "rev-vdW-DF2 against r²SCAN+rVV10": {"on_each_member's_sign": {"agree": 15, "disagree": 0}, "on_each_pair's_order": {"agree": 97, "disagree": 0, "too_close_to_tell": 8}, "mean_difference": -0.261, "mean_absolute_difference_as_percent_of_the_mean_size": 9.7, "mean_absolute_difference_in_changes_between_members_as_percent_of_their_mean_size": 11.6}, "RPBE against r²SCAN+rVV10": {"on_each_member's_sign": {"agree": 15, "disagree": 0}, "on_each_pair's_order": {"agree": 95, "disagree": 1, "too_close_to_tell": 9}, "mean_difference": -1.14, "mean_absolute_difference_as_percent_of_the_mean_size": 40.6, "mean_absolute_difference_in_changes_between_members_as_percent_of_their_mean_size": 25.2}}}]}